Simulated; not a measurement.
{"film": "amorphous Ga–Zn oxide (Ga:Zn = 5:1)", "defect": "one added Cl", "series": "Added Cl atoms in amorphous Ga–Zn oxide (Ga:Zn = 5:1), from site to site", "method": "Plane-wave PAW DFT in our DFT code, at the one k-point (¼, ¼, ¼) and at the film's own fixed lattice. r²SCAN found the structures, with the middle of a smooth cutoff at 330 eV in the searches and then at 540 eV. HSE06, DD-PBE0 and HISS are single points at those structures, at 510 eV. DD-PBE0 has 1/ε∞ = 0.309 of exact exchange, by the film's calculated ε∞, and HISS is a double range-separated hybrid. An even number of electrons was relaxed without spin, and then tested for a lower magnetic state in r²SCAN, but not in the hybrids. \"HSE06, relaxed\" is no single point, but has each structure converged again in HSE06. At each charge DFT relaxed starting structures about the site. Where a first round of those gave a form of the wanted sort, with an even number of electrons, a learned potential proposed more. The lowest form of that sort was taken, which needn't be the lowest in the cell. Where hops were searched, it then settled, step by step, into any lower minimum that it reaches with its charge kept, either over less than 0.2 eV or, if that minimum is no hop away, by a way no higher than its lowest hop. The film wasn't annealed about it. Only the ion Cl⁻ was searched, between the film's atoms or in the place of an O that it pushes out. The first starts lay within about 3.5 Å of the chosen O, and were followed wherever they relaxed to. A formation energy has the Fermi level at the same method's conduction edge, counts Cl from ½Cl₂ at rest, and has Kumagai and Oba's correction for a charge's images. The edges are from a 2×2×2 mesh through Γ. Electrons that spread over more than a quarter of the atoms are the band's, and give no value. Atoms' charges and spins, lengths and harmonic wavenumbers are r²SCAN's, the last with all but the defect's own atoms held. A free energy adds the ideal gases, those atoms' modes and an O₂'s spin states, less the chosen O's three modes for each O of the film that those atoms include or replace, and no other change in the film's vibrations or edges. To see whether the glass itself had relaxed, each of r²SCAN's forms was undone and relaxed, which can miss a gain. A form one hop away wasn't, and may include one. It's the end of a hop that was recorded, and others may end lower. In, Ga and Zn count as bonded to O, F or N within 2.65, 2.35 and 2.5 Å, and to Cl within 0.35 more. Two anions are bonded within 2.1 Å, or 2.3 with Cl. A metal's count of O leaves out an added O₂. Its bond to O is broken or made if it passes that length by 0.15 Å on both sides. Coordinates are in Å from the middle of the defect's anions, or from the O that has most of a lone hole, as are a form's distances to the chosen site and to other forms. The film's change leaves out any atom that is added or taken out, with its bonds.", "film's_making": "The film is modelled by 8 cubic, periodic and stoichiometric cells of 174 atoms, with no surface and no hydrogen of their own. A learned potential cooled each from a melt, at 10 K/ps from 1,900 to 700 K, at no pressure. r²SCAN relaxed the cells to zero pressure, though a cube keeps a shear stress of about 1 GPa, and aged them: it put a vacancy (neutral, and +2) or a proton at each O, or a hydride beside each metal atom, relaxed, undid that and relaxed again, and kept any form that was over 0.04 eV lower with no O–O or metal–metal bond. A wider search can still find lower ones. A sputtered or ALD film isn't made so, and its structure may differ.", "known_errors": "At 30 sites of ten such defects in three compositions, r²SCAN's search was repeated with up to twice the starts and other random shakes. Of their 55 forms, 51 kept their energy within 0.05 eV. The other four differed by 0.3 to 0.5 eV (20 to 35% of r²SCAN's mean gap), two each way, so a search can miss a lower form. In cells four times as large, relaxed again in r²SCAN at the lower cutoff and with no new search, 55 formation energies moved by 0.13 eV, and 39 levels by 0.12 (root mean squares; both about 9% of that gap). Those of charged added O, of two holes and of two trapped electrons moved by up to 0.5. At the same structures, 16 r²SCAN levels differed in VASP by 0.04 eV, and 47 formation energies by 0.08 (root mean squares; 3 and 6% of that gap).", "lab_check": "No energy or level of this defect in an amorphous film was compared with a measurement, so those and their trends with composition are unchecked. In crystals, the enthalpies of making ZnCl₂, GaCl₃ and InCl₃ from their metals' oxides and Cl₂, with O₂ given off, were compared with measured ones, at 298 K and with r²SCAN's harmonic modes. HSE06's were 0.06 eV off for each Cl (a root mean square; 25% of these small enthalpies), within our bar of 0.2 eV, r²SCAN's 28%, DD-PBE0's 24% and HISS's 9%. HSE06's changes between metals were off by 12% of the measured changes, within our bar of 50%. None has dispersion, which would lower these open crystals, so errors may cancel there. HSE06's gap of amorphous InGaZnO₄ is 21% under measured ones, and DD-PBE0's and HISS's are 8 to 9% over.", "cell": {"atoms": "Ga60 Zn12 O102", "side_Å": 12.89, "film's_density_g/cm³": 5.2}, "site": "cell 2, site 108, an O that was chosen at random, apart from its cell's others", "cell's_gap_eV": {"r²SCAN": 2.14, "HSE06": 3.33, "DD-PBE0": 4.63, "HISS": 4.25, "HSE06, relaxed": 3.37}, "calculated_static_permittivity_in_the_correction": 11.0, "charges": [{"charge": "−1", "starting_structures": "45", "it_is": "a chloride ion", "its_anions": [{"atom": "Cl", "its_metals_(and_how_many_O_each_has)": "Ga at 2.38 Å (4 O), Ga at 2.44 Å (4 O), Zn at 2.82 Å (4 O)", "Bader_charge_e": -0.64}], "from_the_chosen_site_Å": 3.24, "film's_change": {"furthest_move": "O by 1.54 Å", "move_over_0.5_Å": "4 O and 1 Zn", "bonds_broken": "1 Zn–O", "bonds_made": "2 Ga–O and 1 Zn–O"}, "atoms_within_3.5_Å_xyz": "Cl 0.00 0.00 0.00; Ga 1.06 1.81 -1.13; Ga -1.95 1.16 -0.87; Zn -1.96 -1.99 -0.37; O 2.30 1.62 0.27; O -0.50 -2.73 0.72; O -2.31 -0.49 -1.64; O -0.70 2.22 -1.71; O 0.44 -1.19 2.98; O 0.06 2.53 2.03; Ga 3.24 0.09 0.69; O 2.90 -1.72 0.38; O -2.68 2.03 0.65", "its_own_atoms'_wavenumbers_cm⁻¹": [266, 239, 79], "formation_energy_eV": {"r²SCAN": -1.44, "HSE06": -1.33, "DD-PBE0": -1.91, "HISS": -1.73, "HSE06, relaxed": -1.35}, "of_which_the_images'_correction_in_r²SCAN_eV": 0.09, "to_add_for_a_free_energy_eV": {"against": "1 bar of Cl₂", "100 °C": 0.33}}], "note_on_the_runs": "A run of rough relaxations has up to four, with the time of all and the steps of the longest.", "run_times": ["rough r²SCAN relaxations of a search, in our DFT code, 15 runs (174 to 175 atoms): 88 to 2,199 s each on 4 vCPUs (AMD EPYC, Intel Xeon).", "relaxations with a learned potential, and not DFT (175 atoms): 7 s on one shared H100.", "r²SCAN relaxation and single point, in our DFT code, 3 runs (174 to 175 atoms): 185 to 355 s each on 8 vCPUs (AMD EPYC, Intel Xeon).", "single points in HSE06, DD-PBE0, HISS, with the search for lower states, in our DFT code (175 atoms): 39 s on one H100.", "HSE06 relaxation and single point, in our DFT code (175 atoms): 21 s on one H100.", "r²SCAN force constants by finite differences, in our DFT code, 2 runs (174 to 175 atoms): 236 to 580 s each on 8 vCPUs (AMD EPYC, Intel Xeon).", "the molecule Cl₂ in each method, with its modes, in our DFT code (2 atoms): 144 s on 8 vCPUs (AMD EPYC).", "single points in HSE06, DD-PBE0, HISS, with the search for lower states, in our DFT code (174 atoms): 733 s on 16 vCPUs (AMD EPYC).", "HSE06 relaxation and single point, in our DFT code (174 atoms): 529 s on 16 vCPUs (Intel Xeon).", "single points in r²SCAN, HSE06, DD-PBE0, HISS, with the search for lower states, in our DFT code (174 atoms): 7,914 s on 32 vCPUs (Intel Xeon).", "single points in HSE06, with the search for lower states, in our DFT code (174 atoms): 40 s on one H100."]}